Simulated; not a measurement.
{"formula": "Ag5AsSe4", "space_group": "P1", "property": "surface energy and band edges", "of": {"face": "(0 1 0)", "terminations": ["Ag, with half a plane of Se at 0.35 Å and Se at 0.47 Å beneath it as cut", "half a plane of Se, with AgAs at 2.08 Å beneath it as cut"]}, "method": {"name": "r²SCAN+rVV10 on a slab", "program": "dft"}, "notes": ["The cut isn't flat, but goes round some atoms.", "The slab's two sides differ, so its energy and stress are their means, and any pair of numbers is in the order of the terminations.", "The slab is bare and stoichiometric. A learned potential (PET-OMat) chose its cut and starting positions, from which r²SCAN+rVV10 relaxed it, with its middle held.", "The remaining notes are on the crystal's structure and ground state.", "r²SCAN+rVV10 puts Cu's and Ag's filled d levels too high, so such a compound's gap is typically 0.6 to 1.1 eV too narrow, and can close."], "caution": "Some of these results are doubtful; see the notes after them.", "structure": {"cell": {"a": 4.361, "b": 6.647, "c": 7.8, "alpha": 94.12, "beta": 91.54, "gamma": 80.26}, "sites": [["Ag", "1a", 0, 0, 0], ["Ag", "1a", -0.3231, 0.2963, 0.6479], ["Ag", "1a", 0.2505, 0.983, 0.6653], ["Ag", "1a", 1.1072, 0.5625, 0.8159], ["Ag", "1a", 0.4352, -0.0041, 0.2994], ["As", "1a", 0.1121, 0.5599, 0.3138], ["Se", "1a", -0.0777, 0.2426, 0.3501], ["Se", "1a", 0.4154, 0.2237, 0.9179], ["Se", "1a", 0.8449, 0.7511, 0.5593], ["Se", "1a", 0.7465, 0.7, 0.0988]], "relaxed_in": "r²SCAN+rVV10", "starting_structure": "a calculated one from the Alexandria database", "slab": {"atoms": 60, "thickness_A": 19.6, "surface_cell": {"a": 7.8, "b": 8.72, "gamma": 88.5}}}, "values": {"mean_surface_energy_J_per_m2": null, "ionisation_energy_eV": null, "electron_affinity_eV": null}, "ground_state": {"method": "r²SCAN+rVV10", "program": "dft", "energy_above_hull_meV_per_atom": 28, "magnetic_order": "none"}, "notes_on_the_results": {"notes": ["More than 3.5 Å below the face, neighbouring atoms move 0.8 Å against each other as the slab relaxes, so it may no longer be a piece of this crystal. So its figures are unreliable, and none is given as a value.", "The cut breaks 8.8 Ag–Se (2.56 to 3.07 Å) and 1.5 As–Se (2.43 Å) bonds per nm², besides 5.9 Ag–Ag (3.01 to 3.06 Å) and 4.4 Ag–Se (3.26 to 3.35 Å) contacts, for the two new faces together.", "The remaining notes are on the crystal's structure and ground state.", "The crystal's relaxation moved far from the starting structure."], "on_the_method": {"known_error": "None applies, since it gives no value."}}, "run_times": {"this_property": ["The learned potential PET-OMat, first guess at the structure, which DFT may not use (10 atoms): 12 s on 4 vCPUs (AMD EPYC).", "The learned potential PET-OMat, screening and relaxations of candidate slabs, 5 runs (at most 128 atoms): from 97 s (1 face) to 4.8 min (14 faces) on 16 vCPUs, summing to 12 min.", "r²SCAN+rVV10 single point, 35 runs: from 15 s (20 atoms, 36 k-points) to 23 min (100 atoms, 35 k-points, cell with vacuum) on 16 vCPUs, summing to 2.1 h.", "r²SCAN+rVV10 single point, 4 runs (10 atoms): from 27 s (72 k-points) to 34 s (60 k-points) on 4 vCPUs (Intel Xeon), summing to 2.0 min.", "r²SCAN+rVV10 relaxation in a fixed cell, 5 runs (cell with vacuum): from 52 s (30 atoms, 8 k-points, 8 steps) to 7.7 min (60 atoms, 9 k-points, 12 steps) on 16 vCPUs, summing to 15 min.", "r²SCAN+rVV10 single point with band energies, 2 runs (cell with vacuum): 3.0 min (40 atoms, 21 k-points, bands at 26 k-points) and 12 min (60 atoms, 49 k-points, bands at 20 k-points) on 16 vCPUs (Intel Xeon).", "r²SCAN+rVV10 single point with band energies, 2 runs (10 atoms, bands at 1 k-point): 23 s (40 k-points) and 34 s (72 k-points) on 4 vCPUs (Intel Xeon).", "HSE06 single point with band energies (10 atoms, 72 k-points, bands at 4 k-points): 1.7 min on 16 vCPUs (Intel Xeon).", "HSE06 single point (30 atoms, 8 k-points, cell with vacuum): 3.6 min on 16 vCPUs (Intel Xeon).", "Together these used 47 vCPU-hours.", "These runs were for 9 cuts of its faces together."]}}